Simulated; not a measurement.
{"formula": "BiAlO3", "space_group": "I4/mcm", "property": "Bader charges", "method": {"name": "r²SCAN, with Bader's analysis of the density", "program": "our DFT code", "known_error": "In our tests on over 100 crystals, our DFT code's and VASP's mean charges of an element differed by 0.01 e in the median, and by about 0.3 e at most, in perchlorates, where our DFT code's match a calculation with all the electrons."}, "notes": ["A Bader charge is not an oxidation state: in a salt it's usually smaller, and in an alloy it also counts how the atoms share the space.", "Our own script averages the atoms' charges, and gives any maximum of the density on a bond between two like atoms of a non-metal or metalloid to those atoms.", "The values leave out spin–orbit coupling.", "The remaining notes are on the crystal's structure and ground state.", "With spin–orbit coupling a gap in r²SCAN is usually too narrow, so it needn't be nearer the real one than the gap without."], "caution": "The crystal's structure or ground state is in some doubt; see the notes after the results.", "structure": {"cell": {"a": 5.301, "c": 7.617}, "sites": [["Bi", "4b", 0, 0.5, 0.25], ["Al", "4c", 0, 0, 0], ["O", "4a", 0, 0, 0.25], ["O", "8h", 0.2045, 0.7045, 0]], "relaxed_in": "r²SCAN", "starting_structure": "a calculated one from the Open Quantum Materials Database"}, "values": {"mean_charges_e": {"Bi": 1.98, "Al": 2.6, "O": -1.53}, "mean_basin_volumes_Å3": {"Bi": 15.7, "Al": 3.1, "O": 11.6}}, "ground_state": {"method": "r²SCAN", "program": "our DFT code", "energy_above_hull_meV_per_atom": 93, "magnetic_order": "none"}, "notes_on_the_results": {"notes": ["The remaining notes are on the crystal's structure and ground state.", "Another structure of this formula, one built by analogy with a form of BiGaO₃, in space group Pcca, lies 46 meV per atom below the crystal.", "Another structure of this formula, a measured one (COD 4002369) in space group R3c, lies 39 meV per atom below the crystal.", "Without spin–orbit coupling, a wide gap in r²SCAN of an oxide of Bi is typically within about 10% of the measured edge of absorption."]}, "run_times": {"this_property": ["Our DFT code, r²SCAN single point with Bader charges (10 atoms, 7×7×7 k-mesh): 13 s on 4 vCPUs (Intel Xeon)."]}}